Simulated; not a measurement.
{"formula": "TiNb3Ga2", "space_group": "Cmmm", "property": "relaxed structure and formation energy", "method": {"name": "r²SCAN", "program": "dft", "known_error": "On alloys and other crystals with few anions or none in our tests, it missed measured formation enthalpies by 0.05 eV per atom and volumes by 1.5% on average. Its competing phases and elements may have used any of our builds. Put on one zero, their energies agreed within 0.13 meV per atom in nine of ten, but about one magnetic run in fifty ended in another state."}, "notes": ["A learned potential took the relaxation's first steps, and DFT finished it. No distortion of lower symmetry was looked for, except any that an order of spins or orbitals brings, so the crystal may be unstable against one.", "The hull is built from a list of measured and predicted phases of these elements, in the same method. Most of those were relaxed by a learned potential and then loosely by DFT, which in a few left the potential's cell as it was.", "In our tests the cohesive energies of 22 transition metals missed by 0.4 eV per atom on average, and a compound carries its elements' errors in proportion.", "The states at the Fermi level are averaged over about 0.1 eV.", "A label such as Nb1 counts that element's sites, in the structure's order.", "The formation energy is relative to ω-Ti (lower in r²SCAN than its usual form), bcc Nb and α-Ga.", "Our list of phases has no other structure of this formula, so none was compared."], "values": {"formation_energy_eV_per_atom": -0.31, "energy_above_hull_meV_per_atom": 113, "cohesive_energy_eV_per_atom": 5.25, "band_gap_eV": 0.0, "states_at_fermi_level_per_eV_per_atom": 0.63, "unenhanced_sommerfeld_coefficient_mJ_per_K2_per_mol_of_atoms": 1.49, "density_g_per_cm3": 7.74, "volume_Å3_per_atom": 16.65, "magnetic_order": "none", "dimensions_of_bonding": 3, "is_polar": false, "nearest_neighbours_Å": {"Ti–Nb": 2.75, "Nb–Ga": 2.76}, "neighbours": {"Ti": "8 Nb (4 at 2.75 and 4 at 3.02 Å) and 4 Ga at 2.82 Å [cuboctahedron]", "Nb1": "4 Ti at 2.75 Å, 4 Ga at 2.91 Å and 4 Nb at 2.93 Å [cuboctahedron]", "Nb2": "6 Ga (4 at 2.76 and 2 at 3.03 Å), 4 Nb (2 at 2.83 and 2 at 2.93 Å) and 2 Ti at 3.02 Å [cuboctahedron]", "Ga": "8 Nb (4 at 2.76, 2 at 2.91 and 2 at 3.03 Å), 2 Ti at 2.82 Å and 2 Ga at 3.05 Å [cuboctahedron]"}, "shortest_distances_of_other_pairs_Å": {"Ti–Ti": 3.76}, "lowest_mixture_of_other_formulas": [{"formula": "TiNbGa", "space_group": "P6_3/mmc", "share_of_atoms": 0.5, "formation_energy_eV_per_atom": -0.471, "structure_is_from": "Alexandria"}, {"formula": "Nb3Ga2", "space_group": "P4/mbm", "share_of_atoms": 0.417, "formation_energy_eV_per_atom": -0.449, "structure_is_from": "the Materials Project"}, {"formula": "Nb", "share_of_atoms": 0.083}], "energy_above_that_mixture_meV_per_atom": 113}, "structure": {"cell": {"a": 3.759, "b": 13.211, "c": 4.025}, "sites": [["Ti", "2a", 0, 0, 0], ["Nb", "2c", 0.5, 0, 0.5], ["Nb", "4j", 0, 0.17, 0.5], ["Ga", "4i", 0, 0.341, 0]], "relaxed_in": "r²SCAN", "before_relaxation": {"source": "a calculated one from the Alexandria database", "space_group": "Cmmm", "cell": {"a": 3.748, "b": 13.285, "c": 4.083}, "sites": [["Ti", "2a", 0, 0, 0], ["Nb", "2c", 0.5, 0, 0.5], ["Nb", "4j", 0, 0.1695, 0.5], ["Ga", "4i", 0, 0.3411, 0]]}}, "notes_on_the_results": {"notes": ["No lower state came from starting with parallel or opposed spins."]}, "run_times": {"relaxation_and_ground_state": ["The learned potential PET-MAD, first guess at the structure, which DFT may not use (6 atoms): 13 s on 4 vCPUs (AMD EPYC).", "r²SCAN single point, 9 runs: from 9 s (6 atoms, 384 k-points, light settings) to 30 s (12 atoms, 192 k-points, spin-polarised, light settings) on 4 vCPUs (Intel Xeon), summing to 2.8 min.", "r²SCAN single point, 2 runs (12 atoms, spin-polarised, light settings): 13 s (168 k-points) and 14 s (192 k-points) on 16 vCPUs (AMD EPYC).", "r²SCAN relaxation (6 atoms, 400 k-points, 6 steps): 19 s on 4 vCPUs (Intel Xeon).", "r²SCAN relaxation (6 atoms, 900 k-points, 5 steps): 22 s on 16 vCPUs (Intel Xeon).", "r²SCAN single point with band energies (6 atoms, 450 k-points, bands at 352 k-points): 5 s on 16 vCPUs (AMD EPYC).", "Together these used 28 vCPU-minutes."]}}